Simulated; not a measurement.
{"reaction": "Co(CF3)(CO)4 → Co(CO)4 + CF3", "what": "Loss of CF3 from tetracarbonyl(trifluoromethyl)cobalt as a radical, in the gas", "ligands": {"CF3": "trifluoromethyl", "CO": "carbonyl"}, "about": "Each species is calculated as one uncharged molecule in vacuum, in its lowest form found, whatever its form in a real solid, liquid or vapour. Molecules are chosen to fill series, and some have never been made.", "series": ["Loss of X from Co(CO)4X as a radical, in the gas"], "method": {"program": "Our DFT code, in Gaussian basis sets, with all electrons and scalar relativity (X2C).", "structures": "Shapes, conformers and spins were searched with the learned potential OrbMol-v2. The lowest few of each spin were then relaxed in PBE0-D3(BJ), which also gave the harmonic vibrations. That used x2c-TZVPPall on C and H, and the energies' basis on other atoms.", "energies": "Single points on those structures, each with a search for lower electronic states, in x2c-TZVPPall (quadruple zeta from K on) with added diffuse functions, and with no counterpoise correction. Open shells are unrestricted, and so is a singlet where that lowers it. Each species has the spin that is lowest in ωB97M-V, which is the main method. ωB97M(2) is a double hybrid. Its second-order term can fail badly for a partly filled d shell, above all in the first row.", "CCSD(T)": "On restricted Hartree–Fock orbitals, in x2c-TZVPPall, plus MP2's change on going to x2c-QZVPPall with added diffuse functions. Hf to Hg instead have cc-pwCVTZ-PP and cc-pwCVQZ-PP, with core potentials. The valence is correlated, with any shells just under it, and the rest is frozen. It isn't extrapolated to a complete basis.", "ωB97M-V in PySCF": "A repeat in a second code, PySCF, on the same structures, in def2-TZVPPD, which has core potentials beyond Kr and otherwise no relativity.", "thermal_terms": "An ideal gas at 1 bar, of rigid rotors with PBE0-D3(BJ)'s unscaled harmonic vibrations. The entropy of modes under about 100 cm⁻¹ is damped by Grimme's formula. Only one conformer counts, so entropies and free energies of floppy molecules are rough. All the methods share these terms, and the spin–orbit shift.", "charges_and_bond_orders": "Intrinsic charges and spin populations come from our DFT code's own form of intrinsic atomic orbitals, and bond orders are Wiberg–Mayer indices in similar orbitals.", "spin_orbit_coupling": "Only degenerate radicals' first-order lowering is counted, from their PBE0 orbitals, or for a free atom from our DFT code's built-in PBE atom."}, "check_against_measurements": "On 30 measured transition metals' bond enthalpies (nearly all to F, Cl or methyl, and none of them to Zr or Hf), ωB97M-V is off by a mean of 18 kJ/mol (4.8%), and passes the marks that were set beforehand. Its changes between like molecules are 23% off, and 47 of the 49 clear ones have the right sign. The other methods' mean errors are PBE0-D3(BJ) 3.7%, r²SCAN-D4 6.2%, ωB97M(2) 5.3%, CCSD(T) 3.8% on 25. CCSD(T)'s leaves out 1 case with a free Cu atom or opposed spins, withheld by a rule made after this check showed that such values can be far off.", "check_of_the_search": "Of 139 random reactions that were searched again, with 2.5 times the effort and other random starts, 0 of 263 species and 2 of 32 saddles came out over 4 kJ/mol lower. The largest fall in a barrier was 41 kJ/mol (13%). The reaction enthalpies moved by a mean of 0.1 kJ/mol (0.04%). That leaves out 1 whose repeat hadn't ended.", "doubts": ["Some of these results are doubtful; see the notes after them."], "products_less_reactants": {"enthalpy_at_298_K_kJ_per_mol": {"ωB97M-V": 213.1, "PBE0-D3(BJ)": 186.1, "r²SCAN-D4": 203.3, "ωB97M(2)": 256.3, "CCSD(T)": 229.2, "ωB97M-V in PySCF": 207.3}, "agreement": "The 6 values agree on its sign. They span 70 kJ/mol, or 33% of ωB97M-V's.", "its_parts_kJ_per_mol": {"ωB97M-V electronic energy": 220.7, "spin–orbit shift": 0.0, "PBE0-D3(BJ) zero-point energy": -9.6, "heating to 298 K": 1.9}, "PBE0-D3(BJ)_entropy_at_298_K_J_per_mol_K": 201, "ωB97M-V_Gibbs_energy_at_1_bar_kJ_per_mol": {"298 K": 153, "500 K": 111, "700 K": 71}, "D3(BJ)_dispersion's_part_of_PBE0's_value_kJ_per_mol": 12.8}, "the_broken_bond_in_PBE0-D3(BJ)": {"ligand": "CF3", "distances_Å": {"Co–C": 1.972}, "bond_order": 0.55, "relaxed_force_constant_N_per_m": 190, "ligand's_intrinsic_charge_e": -0.34, "ligand's_Bader_charge_e": -0.36, "electronic_energy_to_part_the_unrelaxed_fragments_kJ_per_mol": 233, "their_relaxation_afterwards_kJ_per_mol": {"the rest": -13, "the ligand": -27}}, "ceilings_on_the_rate": {"method": "A rough ceiling, as no path was searched: the equilibrium constant, times the rate at which the two products would rejoin if every collision of hard spheres 5 Å across did so, and at most kT/h. A barrier to rejoining, a change of spin or the need to line up makes the real rate lower, perhaps by powers of ten. It's the forward rate alone, in the high-pressure limit, so a small molecule at a reactor's pressure can be far slower, and a surface far faster. The rates aren't checked against measurements, and an error of 10 kJ/mol changes one 8-fold at 300 °C. The methods share their entropies, whose error can be tenfold too, and isn't in the spread.", "200 °C": {"log10_of_the_rate_per_s": {"ωB97M-V": -3.2, "PBE0-D3(BJ)": -0.2, "r²SCAN-D4": -2.1, "ωB97M(2)": -7.9, "CCSD(T)": -5.0}, "spread_across_methods_in_powers_of_ten": 7.7, "in_ωB97M-V": {"set_by": "the products' parting", "ΔH_kJ_per_mol": 211, "log10_of_the_prefactor_of_exp(−ΔH/RT)_per_s": 20.1}}, "300 °C": {"log10_of_the_rate_per_s": {"ωB97M-V": 0.9, "PBE0-D3(BJ)": 3.3, "r²SCAN-D4": 1.8, "ωB97M(2)": -3.0, "CCSD(T)": -0.6}, "spread_across_methods_in_powers_of_ten": 6.4, "in_ωB97M-V": {"set_by": "the products' parting", "ΔH_kJ_per_mol": 210, "log10_of_the_prefactor_of_exp(−ΔH/RT)_per_s": 20.0}}, "400 °C": {"log10_of_the_rate_per_s": {"ωB97M-V": 3.7, "PBE0-D3(BJ)": 5.8, "r²SCAN-D4": 4.5, "ωB97M(2)": 0.4, "CCSD(T)": 2.5}, "spread_across_methods_in_powers_of_ten": 5.4, "in_ωB97M-V": {"set_by": "the products' parting", "ΔH_kJ_per_mol": 208, "log10_of_the_prefactor_of_exp(−ΔH/RT)_per_s": 19.9}}}, "species": [{"species": "Co(CF3)(CO)4", "name": "tetracarbonyl(trifluoromethyl)cobalt", "formula": "C5CoF3O4", "spin": "singlet", "spins_tried": ["singlet", "triplet"], "starts_relaxed": {"by the learned potential": 22, "by DFT, until clearly higher": 2}, "in_PBE0-D3(BJ)": {"bonds_to_the_centre": [{"ligand": "CF3", "count": 1, "distances_Å": {"Co–C": 1.972}, "bond_order": 0.55, "relaxed_force_constant_N_per_m": 190, "ligand's_intrinsic_charge_e": -0.34}, {"ligand": "CO", "count": 4, "distances_Å": {"Co–C": 1.796}, "bond_order": 0.63, "relaxed_force_constant_N_per_m": 236, "ligand's_intrinsic_charge_e": -0.09}], "angles_degrees": {"C–Co–C": [87, 93, 120, 180]}, "centre's_charge_e": {"intrinsic": 0.66, "Bader": 0.65}, "dipole_moment_D": 2.94, "highest_filled_level_eV": -8.06, "orbital_gap_eV": 6.47, "zero_point_energy_kJ_per_mol": 126.6, "entropy_at_298_K_J_per_mol_K": 472, "strongest_harmonic_infrared_bands_[cm⁻¹,km/mol]": [[600, 108], [1094, 463], [1120, 447], [2160, 2567], [2227, 107]], "atoms_Å": "Co 0.000 0.000 0.000; F -0.277 -1.956 1.969; C -0.904 -0.843 1.537; F -0.987 -0.028 2.608; F -2.170 -1.217 1.261; C -1.301 1.238 0.049; O -2.123 2.015 0.083; C 1.431 0.170 1.072; O 2.331 0.275 1.750; C -0.279 -1.544 -0.875; O -0.457 -2.518 -1.422; C 0.822 0.766 -1.395; O 1.342 1.249 -2.276"}}, {"species": "Co(CO)4", "name": "tetracarbonylcobalt", "formula": "C4CoO4", "spin": "doublet", "⟨S²⟩_in_ωB97M-V": 0.78, "starts_relaxed": {"by the learned potential": 16, "by DFT, until clearly higher": 2}, "in_PBE0-D3(BJ)": {"bonds_to_the_centre": [{"ligand": "CO", "count": 3, "distances_Å": {"Co–C": 1.809}, "bond_order": 0.68, "relaxed_force_constant_N_per_m": 240, "ligand's_intrinsic_charge_e": -0.17}, {"ligand": "CO", "count": 1, "distances_Å": {"Co–C": 1.819}, "bond_order": 0.69, "relaxed_force_constant_N_per_m": 206, "ligand's_intrinsic_charge_e": -0.15}], "angles_degrees": {"C–Co–C": [98, 99, 118]}, "centre's_charge_e": {"intrinsic": 0.67, "Bader": 0.63}, "centre's_intrinsic_spin_population": 0.98, "dipole_moment_D": 0.36, "highest_filled_level_eV": -7.06, "orbital_gap_eV": 3.74, "zero_point_energy_kJ_per_mol": 84.7, "entropy_at_298_K_J_per_mol_K": 410, "strongest_harmonic_infrared_bands_[cm⁻¹,km/mol]": [[446, 22], [482, 23], [516, 185], [2121, 2592], [2133, 753]], "atoms_Å": "Co 0.000 0.000 0.000; C -1.481 -0.286 1.000; O -2.416 -0.495 1.609; C 1.608 -0.307 0.771; O 2.618 -0.530 1.238; C -0.090 1.251 -1.305; O -0.149 2.009 -2.148; C -0.088 -1.485 -1.046; O -0.144 -2.411 -1.698"}}, {"species": "CF3", "name": "trifluoromethyl radical", "formula": "CF3", "smiles": "F[C](F)F", "spin": "doublet", "⟨S²⟩_in_ωB97M-V": 0.752}], "notes_on_the_results": {"doubts": ["The reaction energy by ωB97M(2) lies 43 kJ/mol outside the range of ωB97M-V, PBE0-D3(BJ) and r²SCAN-D4. Either side may be wrong, as where one determinant describes a species badly.", "CCSD(T) is unsure for Co(CF3)(CO)4, whose T1 diagnostic is 0.040."]}, "run_times": ["search over shapes, conformers and spins, with the learned potential OrbMol-v2, 3 runs (4 to 13 atoms): 13 to 100 s each on 4 vCPUs (AMD EPYC).", "PBE0-D3(BJ) relaxations and vibrations, in our DFT code (13 atoms): 439 s on 8 vCPUs (AMD EPYC).", "single points in four functionals, with PBE0's charges and bond orders, in our DFT code (13 atoms): 202 s on 8 vCPUs (AMD EPYC).", "PBE0-D3(BJ) relaxations and vibrations, in our DFT code, 2 runs (4 to 9 atoms): 25 to 779 s each on 4 vCPUs (AMD EPYC).", "single points in four functionals, with PBE0's charges and bond orders, in our DFT code, 2 runs (4 to 9 atoms): 10 to 145 s each on 4 vCPUs (AMD EPYC).", "CCSD(T) in a triple-zeta basis, and MP2 in a quadruple-zeta one, in our DFT code, in which at least one calculation stopped for want of memory, 2 runs (9 to 13 atoms): 91 to 637 s each on 16 vCPUs (AMD EPYC).", "CCSD(T) in a triple-zeta basis, and MP2 in a quadruple-zeta one, in our DFT code, 2 runs (9 to 13 atoms): 987 to 1,390 s each on 32 vCPUs (AMD EPYC).", "CCSD(T) in a triple-zeta basis, and MP2 in a quadruple-zeta one, in our DFT code (4 atoms): 17 s on 4 vCPUs (AMD EPYC).", "PBE0-D3(BJ) single points of the two unrelaxed fragments, in our DFT code (9 atoms): 23 s on 4 vCPUs (AMD EPYC)."]}